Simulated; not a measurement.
{"material": "ZnO/Mg₀.₃₁₂₅Zn₀.₆₈₇₅O on In₀.₂₅Al₀.₇₅N(0001)", "family": "junctions of wurtzite nitrides and oxides", "design": {"substrate": "In0.25Al0.75N", "face": "0001", "first": "ZnO", "second": "Mg0.3125Zn0.6875O"}, "junction": "ZnO/Mg₀.₃₁₂₅Zn₀.₆₈₇₅O on In₀.₂₅Al₀.₇₅N(0001)", "substrate": "In0.25Al0.75N", "face": "0001", "method": "VASP. Each layer is strained to the substrate's lattice and relaxed in r²SCAN+rVV10. Its band edges are HSE06's, plus the shift that spin–orbit coupling gives the valence edge in r²SCAN. A superlattice of the two, relaxed in r²SCAN, lines them up. An alloy's conduction edge is the centre of its lowest unfolded valley.", "check_against_measurements": {"summary": "Against ten measured wurtzite junctions, all with GaN or ZnO as one side, changes in the barrier for holes were worse than predicting none. That comes from ScAlN on GaN, which missed a second-hand value (Jin et al., 2020, as quoted by Lonergan et al., 2026) by 0.79 eV. Our DFT code gives the same barrier within 0.01, and the cause is unchecked. Scandium was left out of these rules after that was seen. The other nine missed by 0.07 on average, where their measured barriers average only 0.11 and none is over 0.25, so they miss the bar too. Of four barriers for electrons, two came out at about half the measured value, and one at over twice it. Larger barriers are unchecked, and the gaps weren't scored.", "properties": {"barrier for electrons": {"bar": "missed, with only four measured junctions against the six needed, which were 0.18 eV off on barriers that average 0.33", "least_change_taken_as_resolved": "0.35 eV"}, "barrier for holes": {"bar": "missed, with an error in a change of 0.25 eV, or 0.09 without one junction with scandium, where predicting no change has 0.17 and the bar is half of that", "least_change_taken_as_resolved": "0.35 eV"}}, "failed": {"barrier for holes, counting one junction with scandium, which was then left out of the family": "an error in a change of 0.25 eV, against a bar of 0.09 and 0.17 for predicting no change"}}, "limits": "The atoms are at rest and the interfaces abrupt. Each layer is taken as coherent and uniform, whether or not it could be grown so. This method's gaps are mostly too small, by up to about 0.3 eV in cubic III–V compounds, 0.5 in cubic II–VI ones and 0.9 in ZnO, so it can close a narrow gap that is really open. On this polar face the layers' polarisation gives them fields. The barriers are the steps at the interfaces, without those. An alloy's small cell can split its top valence bands without any strain, which lifts its valence edge. The small cell also mixes the valleys, so the conduction edge can lie 0.3 eV above the cell's lowest level, and is then uncertain by about 0.1. The line-up is the mean over two cuts of the alloy's cell, of which the first is shown.", "definition": "A barrier is the step in energy that a carrier meets in passing from the first layer into the second, as the mean of the superlattice's two interfaces. For electrons it is the second layer's conduction edge less the first's, and for holes the first layer's valence edge less the second's.", "barriers_eV": {"HSE06": {"electrons": 0.443, "holes": 0.232}, "HSE06 with spin–orbit coupling": {"electrons": 0.443, "holes": 0.236}}, "alignment_as_calculated": "of type I, with both carriers in the first layer, though its smaller barrier is near enough to zero for the method's error to change the type", "fields_along_0001_in_the_superlattices_layers_MV_per_cm": [-0.9, 1.1], "first_layer": {"material": "ZnO", "cell": "four atoms", "unstrained_a_by_Vegards_law_A": 3.228, "mean_strain_in_plane_percent": -0.5, "strain_along_growth_axis_percent": 0.53, "mean_tensile_stress_in_plane_GPa": -1.0, "mean_bond_lengths_A": {"Zn–O": 1.966}, "band_gap_eV": {"HSE06": 2.486, "HSE06 with spin–orbit coupling": 2.468}, "HSE06_valleys_above_conduction_edge_eV": {"Γ": [0.0], "U": [4.81, 4.81, 4.81], "M": [5.37, 5.37, 5.37], "K": [6.75]}, "r2SCAN_splitting_of_top_two_valence_bands_eV": 0.034, "structure_before_relaxing": {"cell_A": [[3.212, 0.0, 0.0], [-1.606, 2.782, 0.0], [0.0, 0.0, 5.23]], "symbols": ["Zn", "O", "Zn", "O"], "positions_A": [[-0.0, 1.854, 1.307], [-0.0, 1.854, 3.268], [1.606, 0.927, 3.922], [1.606, 0.927, 0.654]]}, "structure_after_relaxing": {"cell_A": [[3.212, 0.0, 0.0], [-1.606, 2.782, 0.0], [0.0, 0.0, 5.242]], "symbols": ["Zn", "O", "Zn", "O"], "positions_A": [[0.0, 1.854, 1.309], [0.0, 1.854, 3.278], [1.606, 0.927, 3.93], [1.606, 0.927, 0.657]]}}, "second_layer": {"material": "Mg0.3125Zn0.6875O", "cell": "one special quasirandom structure of 32 atoms", "unstrained_a_by_Vegards_law_A": 3.23, "mean_strain_in_plane_percent": -0.56, "strain_along_growth_axis_percent": 0.15, "mean_tensile_stress_in_plane_GPa": -1.9, "mean_bond_lengths_A": {"Mg–O": 1.954, "Zn–O": 1.968}, "band_gap_eV": {"HSE06": 3.162, "HSE06 with spin–orbit coupling": 3.147}, "HSE06_valleys_above_conduction_edge_eV": {"Γ": [0.0], "U": [4.49, 4.5, 4.49], "M": [5.18, 5.17, 5.17], "K": [6.05]}, "r2SCAN_splitting_of_top_two_valence_bands_by_strain_and_the_cells_low_symmetry_eV": 0.034, "structure_before_relaxing": {"cell_A": [[6.424, 0.0, 0.0], [-3.212, 5.563, 0.0], [0.0, 0.0, 10.453]], "symbols": ["Mg", "O", "Zn", "O", "Mg", "O", "Zn", "O", "Mg", "O", "Zn", "O", "Zn", "O", "Zn", "O", "Zn", "O", "Mg", "O", "Zn", "O", "Zn", "O", "Mg", "O", "Zn", "O", "Zn", "O", "Zn", "O"], "positions_A": [[-0.0, 1.854, 1.307], [-0.0, 1.854, 3.267], [1.606, 0.927, 3.92], [1.606, 0.927, 0.653], [-0.0, 1.854, 6.533], [-0.0, 1.854, 8.493], [1.606, 0.927, 9.146], [1.606, 0.927, 5.88], [-1.606, 4.636, 1.307], [-1.606, 4.636, 3.267], [-0.0, 3.709, 3.92], [-0.0, 3.709, 0.653], [-1.606, 4.636, 6.533], [-1.606, 4.636, 8.493], [-0.0, 3.709, 9.146], [-0.0, 3.709, 5.88], [3.212, 1.854, 1.307], [3.212, 1.854, 3.267], [4.818, 0.927, 3.92], [4.818, 0.927, 0.653], [3.212, 1.854, 6.533], [3.212, 1.854, 8.493], [4.818, 0.927, 9.146], [4.818, 0.927, 5.88], [1.606, 4.636, 1.307], [1.606, 4.636, 3.267], [3.212, 3.709, 3.92], [3.212, 3.709, 0.653], [1.606, 4.636, 6.533], [1.606, 4.636, 8.493], [3.212, 3.709, 9.146], [3.212, 3.709, 5.88]]}, "structure_after_relaxing": {"cell_A": [[6.424, 0.0, 0.0], [-3.212, 5.563, 0.0], [0.0, 0.0, 10.433]], "symbols": ["Mg", "O", "Zn", "O", "Mg", "O", "Zn", "O", "Mg", "O", "Zn", "O", "Zn", "O", "Zn", "O", "Zn", "O", "Mg", "O", "Zn", "O", "Zn", "O", "Mg", "O", "Zn", "O", "Zn", "O", "Zn", "O"], "positions_A": [[0.004, 1.862, 1.282], [-0.02, 1.846, 3.251], [1.594, 0.929, 3.903], [1.597, 0.921, 0.669], [0.002, 1.855, 6.531], [0.003, 1.852, 8.488], [1.614, 0.929, 9.133], [1.596, 0.934, 5.88], [-1.602, 4.632, 1.278], [-1.609, 4.634, 3.246], [0.005, 3.706, 3.903], [-0.0, 3.708, 0.675], [-1.595, 4.639, 6.507], [-1.601, 4.635, 8.487], [0.003, 3.705, 9.14], [0.006, 3.696, 5.88], [3.206, 1.859, 1.29], [3.211, 1.851, 3.272], [4.808, 0.924, 3.908], [4.827, 0.922, 0.684], [3.219, 1.843, 6.505], [3.218, 1.85, 8.481], [4.819, 0.932, 9.146], [4.836, 0.936, 5.867], [1.602, 4.628, 1.277], [1.6, 4.65, 3.244], [3.198, 3.714, 3.902], [3.213, 3.719, 0.664], [1.601, 4.65, 6.516], [1.608, 4.639, 8.493], [3.216, 3.701, 9.124], [3.212, 3.711, 5.878]]}}, "superlattice_before_relaxing": {"cell_A": [[6.424, 0.0, 0.0], [-3.212, 5.563, 0.0], [0.0, 0.0, 31.375]], "symbols": ["Zn", "O", "Zn", "O", "Zn", "O", "Zn", "O", "Zn", "O", "Zn", "O", "Zn", "O", "Zn", "O", "Zn", "O", "Zn", "O", "Zn", "O", "Zn", "O", "Zn", "O", "Zn", "O", "Zn", "O", "Zn", "O", "Zn", "O", "Zn", "O", "Zn", "O", "Zn", "O", "Zn", "O", "Zn", "O", "Zn", "O", "Zn", "O", "Mg", "O", "Zn", "O", "Mg", "O", "Zn", "O", "Mg", "O", "Zn", "O", "Zn", "O", "Zn", "O", "Zn", "O", "Mg", "O", "Zn", "O", "Zn", "O", "Mg", "O", "Zn", "O", "Zn", "O", "Zn", "O", "Mg", "O", "Zn", "O", "Mg", "O", "Zn", "O", "Zn", "O", "Mg", "O", "Mg", "O", "Zn", "O"], "positions_A": [[0.0, 1.854, 1.309], [-0.0, 1.854, 3.278], [1.606, 0.927, 3.93], [1.606, 0.927, 0.657], [0.0, 1.854, 6.55], [-0.0, 1.854, 8.519], [1.606, 0.927, 9.171], [1.606, 0.927, 5.898], [0.0, 1.854, 11.792], [-0.0, 1.854, 13.761], [1.606, 0.927, 14.413], [1.606, 0.927, 11.14], [-1.606, 4.636, 1.309], [-1.606, 4.636, 3.278], [-0.0, 3.709, 3.93], [0.0, 3.709, 0.657], [-1.606, 4.636, 6.55], [-1.606, 4.636, 8.519], [-0.0, 3.709, 9.171], [0.0, 3.709, 5.898], [-1.606, 4.636, 11.792], [-1.606, 4.636, 13.761], [-0.0, 3.709, 14.413], [0.0, 3.709, 11.14], [3.212, 1.854, 1.309], [3.212, 1.854, 3.278], [4.818, 0.927, 3.93], [4.818, 0.927, 0.657], [3.212, 1.854, 6.55], [3.212, 1.854, 8.519], [4.818, 0.927, 9.171], [4.818, 0.927, 5.898], [3.212, 1.854, 11.792], [3.212, 1.854, 13.761], [4.818, 0.927, 14.413], [4.818, 0.927, 11.14], [1.606, 4.636, 1.309], [1.606, 4.636, 3.278], [3.212, 3.709, 3.93], [3.212, 3.709, 0.657], [1.606, 4.636, 6.55], [1.606, 4.636, 8.519], [3.212, 3.709, 9.171], [3.212, 3.709, 5.898], [1.606, 4.636, 11.792], [1.606, 4.636, 13.761], [3.212, 3.709, 14.413], [3.212, 3.709, 11.14], [0.004, 1.862, 17.007], [-0.02, 1.846, 18.976], [1.594, 0.929, 19.628], [1.597, 0.921, 16.394], [0.002, 1.855, 22.256], [0.003, 1.852, 24.213], [1.614, 0.929, 24.858], [1.596, 0.934, 21.605], [-1.602, 4.632, 17.003], [-1.609, 4.634, 18.971], [0.005, 3.706, 19.628], [-0.0, 3.708, 16.4], [-1.595, 4.639, 22.232], [-1.601, 4.635, 24.212], [0.003, 3.705, 24.865], [0.006, 3.696, 21.604], [3.206, 1.859, 17.015], [3.211, 1.851, 18.997], [4.808, 0.924, 19.633], [4.827, 0.922, 16.409], [3.219, 1.843, 22.23], [3.218, 1.85, 24.206], [4.819, 0.932, 24.871], [4.836, 0.936, 21.592], [1.602, 4.628, 17.002], [1.6, 4.65, 18.969], [3.198, 3.714, 19.626], [3.213, 3.719, 16.389], [1.601, 4.65, 22.241], [1.608, 4.639, 24.218], [3.216, 3.701, 24.849], [3.212, 3.711, 21.603], [0.004, 1.862, 27.44], [-0.02, 1.846, 29.409], [1.594, 0.929, 30.061], [1.597, 0.921, 26.828], [-1.602, 4.632, 27.436], [-1.609, 4.634, 29.405], [0.005, 3.706, 30.061], [-0.0, 3.708, 26.833], [3.206, 1.859, 27.448], [3.211, 1.851, 29.43], [4.808, 0.924, 30.066], [4.827, 0.922, 26.842], [1.602, 4.628, 27.435], [1.6, 4.65, 29.402], [3.198, 3.714, 30.06], [3.213, 3.719, 26.822]]}, "superlattice_after_relaxing": {"cell_A": [[6.424, 0.0, 0.0], [-3.212, 5.563, 0.0], [0.0, 0.0, 31.375]], "symbols": ["Zn", "O", "Zn", "O", "Zn", "O", "Zn", "O", "Zn", "O", "Zn", "O", "Zn", "O", "Zn", "O", "Zn", "O", "Zn", "O", "Zn", "O", "Zn", "O", "Zn", "O", "Zn", "O", "Zn", "O", "Zn", "O", "Zn", "O", "Zn", "O", "Zn", "O", "Zn", "O", "Zn", "O", "Zn", "O", "Zn", "O", "Zn", "O", "Mg", "O", "Zn", "O", "Mg", "O", "Zn", "O", "Mg", "O", "Zn", "O", "Zn", "O", "Zn", "O", "Zn", "O", "Mg", "O", "Zn", "O", "Zn", "O", "Mg", "O", "Zn", "O", "Zn", "O", "Zn", "O", "Mg", "O", "Zn", "O", "Mg", "O", "Zn", "O", "Zn", "O", "Mg", "O", "Mg", "O", "Zn", "O"], "positions_A": [[-0.008, 1.85, 1.306], [-0.002, 1.853, 3.278], [1.605, 0.925, 3.922], [1.602, 0.927, 0.657], [-0.001, 1.853, 6.546], [-0.0, 1.853, 8.522], [1.605, 0.926, 9.173], [1.605, 0.925, 5.897], [-0.0, 1.853, 11.801], [-0.001, 1.853, 13.778], [1.61, 0.928, 14.426], [1.605, 0.926, 11.149], [-1.608, 4.634, 1.301], [-1.608, 4.634, 3.275], [-0.002, 3.707, 3.923], [-0.0, 3.706, 0.657], [-1.607, 4.635, 6.546], [-1.606, 4.635, 8.523], [-0.0, 3.708, 9.173], [-0.001, 3.707, 5.898], [-1.606, 4.635, 11.8], [-1.606, 4.635, 13.776], [-0.001, 3.708, 14.429], [0.0, 3.708, 11.15], [3.213, 1.851, 1.303], [3.211, 1.853, 3.276], [4.816, 0.926, 3.924], [4.816, 0.926, 0.641], [3.211, 1.853, 6.546], [3.212, 1.853, 8.523], [4.818, 0.926, 9.173], [4.817, 0.926, 5.898], [3.212, 1.853, 11.797], [3.213, 1.853, 13.771], [4.814, 0.929, 14.431], [4.819, 0.926, 11.149], [1.603, 4.641, 1.307], [1.604, 4.635, 3.279], [3.211, 3.707, 3.922], [3.208, 3.708, 0.657], [1.605, 4.634, 6.546], [1.605, 4.635, 8.522], [3.212, 3.708, 9.173], [3.211, 3.707, 5.897], [1.606, 4.635, 11.801], [1.606, 4.636, 13.778], [3.212, 3.703, 14.425], [3.212, 3.709, 11.15], [0.003, 1.864, 17.01], [-0.024, 1.848, 18.973], [1.593, 0.932, 19.625], [1.592, 0.918, 16.396], [0.001, 1.858, 22.243], [0.004, 1.855, 24.199], [1.612, 0.932, 24.86], [1.595, 0.938, 21.601], [-1.599, 4.63, 17.007], [-1.609, 4.636, 18.968], [0.004, 3.708, 19.628], [-0.001, 3.707, 16.399], [-1.595, 4.644, 22.23], [-1.6, 4.638, 24.209], [0.005, 3.706, 24.864], [0.006, 3.699, 21.602], [3.208, 1.855, 17.011], [3.213, 1.852, 18.992], [4.808, 0.926, 19.626], [4.832, 0.918, 16.406], [3.221, 1.847, 22.227], [3.218, 1.854, 24.203], [4.823, 0.936, 24.867], [4.838, 0.941, 21.581], [1.598, 4.625, 17.005], [1.598, 4.654, 18.965], [3.196, 3.717, 19.622], [3.212, 3.722, 16.395], [1.601, 4.655, 22.237], [1.609, 4.642, 24.214], [3.217, 3.706, 24.854], [3.212, 3.715, 21.598], [0.007, 1.865, 27.439], [-0.018, 1.846, 29.4], [1.594, 0.931, 30.056], [1.596, 0.919, 26.829], [-1.596, 4.631, 27.438], [-1.607, 4.634, 29.399], [0.006, 3.703, 30.057], [0.002, 3.708, 26.832], [3.21, 1.857, 27.444], [3.218, 1.849, 29.425], [4.816, 0.926, 30.06], [4.834, 0.92, 26.839], [1.602, 4.626, 27.438], [1.602, 4.653, 29.399], [3.2, 3.713, 30.056], [3.215, 3.723, 26.826]]}, "run_times": ["r²SCAN+rVV10 relaxation of a strained layer in VASP, 2 runs (4 to 32 atoms): 98 to 2,462 s each on 16 vCPUs (AMD EPYC, Intel Xeon).", "r²SCAN and HSE06 levels of a strained layer in VASP, 2 runs (4 to 32 atoms): 533 to 4,359 s each on 16 vCPUs (AMD EPYC).", "r²SCAN levels of a strained layer, without and with spin–orbit coupling, in VASP, 2 runs (4 to 32 atoms): 88 to 1,060 s each on 16 vCPUs (AMD EPYC).", "r²SCAN relaxation of the superlattice in VASP, 2 runs (96 atoms): 2,177 to 2,994 s each on 60 vCPUs (AMD EPYC)."]}